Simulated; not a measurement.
{"formula": "RbPbPaS4", "space_group": "Imma", "property": "spin–orbit splittings at the band edges", "method": {"name": "r²SCAN with spin–orbit coupling", "program": "dft", "known_error": "In our tests on 11 semiconductors with no atom heavier than tellurium, r²SCAN's split-off energies were typically 5% under the measured ones (in Carrier and Wei, arXiv:cond-mat/0403409), while its gaps are usually too narrow, and its spin splittings have had only one test against measurement (Sakano et al., arXiv:1205.3005)."}, "notes": ["The bands, and so the gap, were made self-consistent with spin–orbit coupling, with no atom moved.", "The crystal has an inversion, which with time reversal keeps every level twofold, so no band's spins are split.", "Coordinates of k are in the reciprocal axes of the conventional cell.", "The remaining notes are on the crystal's structure and ground state.", "Few compounds of Pa have been made, so a missing competing phase is likelier than usual.", "Without spin–orbit coupling, the gap in r²SCAN+rVV10 of a compound of Pb, Bi or Po can be far wider than the real one, as it is in PbTe and Bi₂Te₃.", "With spin–orbit coupling a gap in r²SCAN+rVV10 is usually too narrow, so it needn't be nearer the real one than the gap without."], "caution": "The crystal's structure or ground state is in some doubt; see the notes after the results.", "values": {"r²SCAN_gap_without_the_coupling_eV": 1.44, "r²SCAN_gap_with_the_coupling_eV": 1.12, "valence_top_at": "zone-boundary point k = (0, 0, 1)", "conduction_bottom_at": "Γ", "valence_spin_splitting_meV": 0, "valence_spin_splitting_coefficient_α_eV_Å": 0, "conduction_spin_splitting_meV": 0, "conduction_spin_splitting_coefficient_α_eV_Å": 0}, "structure": {"cell": {"a": 8.338, "b": 9.719, "c": 10.429}, "sites": [["Rb", "4e", 0, 0.25, 0.6944], ["Pb", "4a", 0, 0, 0], ["Pa", "4c", 0.25, 0.25, 0.25], ["S", "8h", 0, 0.0749, 0.2712], ["S", "8i", 0.2127, 0.25, 0.0049]], "relaxed_in": "r²SCAN+rVV10", "starting_structure": "a calculated one from the Alexandria database"}, "ground_state": {"method": "r²SCAN+rVV10", "program": "dft", "energy_above_hull_meV_per_atom": 68, "magnetic_order": "none"}, "notes_on_the_results": {"notes": ["Without the coupling, neither edge is a threefold level that lies clear of the other bands, so no split-off energy is given.", "The remaining notes are on the crystal's structure and ground state.", "The crystal's relaxation moved far from the starting structure."]}, "run_times": {"this_property": ["r²SCAN single point, 2 runs (14 atoms): 11 s (3×3×3 k-mesh) and 19 s (96 k-points) on 4 vCPUs (Intel Xeon).", "r²SCAN single point with band energies (14 atoms, 3×3×3 k-mesh, bands at 55 k-points): 14 s on 16 vCPUs (Intel Xeon).", "r²SCAN single point with band energies, 2 runs (14 atoms, 3×3×3 k-mesh): 16 s (bands at 11 k-points) and 19 s (bands at 17 k-points) on 4 vCPUs (Intel Xeon).", "r²SCAN+SOC single point with band energies (14 atoms, 3×3×3 k-mesh, with a search for the band edges over many further k-points): 13 s on 16 vCPUs (Intel Xeon).", "Together these used 12 vCPU-minutes."]}}